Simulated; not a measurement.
{"formula": "Sr2LaNbO6", "space_group": "C2/m", "property": "band gap under pressure", "method": {"name": "r²SCAN, from cells of slightly less and more volume with the shape and atoms relaxed, at 0 K", "program": "dft", "known_error": "In our tests of r²SCAN on nine mostly stiff crystals without moments, the gap's dE/d ln V was on average 1.0 eV from the measured one and its dE/dP 7 meV per GPa, though a soft crystal's error per GPa can be many times that."}, "notes": ["The remaining notes are on the crystal's structure and ground state.", "In a wide-gap oxide of Ti, V, Nb, Ta, Mo or W, the gap in r²SCAN is typically 0 to 15% below the measured edge of absorption, by our tests."], "caution": "Some of these results are doubtful; see the notes after them.", "values": {"gap_slope_with_pressure_meV_per_GPa": 11.4, "gap_slope_with_log_volume_eV": -1.48, "least_direct_gap_slope_with_log_volume_eV": null, "hydrostatic_bulk_modulus_GPa": 131}, "structure": {"cell": {"a": 10.197, "b": 5.969, "c": 6.018, "beta": 124}, "sites": [["Sr", "4i", 0.2455, 0, 0.7239], ["La", "2a", 0, 0, 0], ["Nb", "2d", 0, 0.5, 0.5], ["O", "4i", 0.2779, 0, 0.1696], ["O", "8j", 0.0631, 0.266, 0.3391]], "relaxed_in": "r²SCAN", "starting_structure": "a calculated one from the Alexandria database"}, "ground_state": {"method": "r²SCAN", "program": "dft", "energy_above_hull_meV_per_atom": 32, "band_gap_eV": 3.66, "magnetic_order": "none"}, "notes_on_the_results": {"notes": ["With 2% less and more volume (steps of 0.02 in ln V), and the shape and atoms relaxed, the pressure changes by +2.72 and −2.50 GPa, which is a bulk modulus of 131 GPa. Each 1% of volume changes a by 0.36%, b by 0.41% and c by 0.22%, and the angles too.", "The r²SCAN gap changes by +28 meV when squeezed and by −31 meV when stretched, so dE/d ln V is −1.48 eV and dE/dP is 11.4 meV per GPa.", "The least direct gap changes by +6 meV when squeezed and by −61 meV when stretched. Those make no single slope. The squeezed side alone gives a dE/d ln V of −0.29 eV and the stretched side −3.04, and neither counts as a result.", "The remaining notes are on the crystal's structure and ground state.", "Another structure of this formula, one built by analogy with a form of Sr₂YNbO₆, in space group P2_1/c, lies 16 meV per atom below the crystal."]}, "run_times": {"this_property": ["r²SCAN relaxation in a fixed cell, 7 runs (10 atoms, 288 k-points): from 11 s (1 step) to 33 s (4 steps) on 16 vCPUs (Intel Xeon), summing to 2.0 min.", "r²SCAN single point with band energies, 3 runs (10 atoms, 4×4×4 k-mesh, bands at 73 k-points): 10 to 43 s each on 4 vCPUs (Intel Xeon), summing to 95 s.", "Together these used 39 vCPU-minutes."]}}